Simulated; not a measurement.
{"formula": "Pd2ZrIn", "space_group": "Fm-3m", "property": "relaxed structure and ground state", "method": {"name": "r²SCAN", "program": "dft", "in_general": "The crystal is relaxed with density functional theory in a plane-wave PAW code, using r²SCAN, a meta-GGA functional, with spin. DFT starts from a learned potential's guess (PET-MAD or PET-OMat) where that lies near the starting structure, and from the starting structure too where the guess goes far. A few collinear magnetic orders are tried wherever a moment survives, and the relaxation keeps the starting symmetry unless such an order lowers it. All this is at 0 K, for perfectly ordered crystals, without zero-point energy, spin–orbit coupling, a Hubbard U or long-range dispersion forces."}, "structure": {"cell": {"a": 6.581}, "sites": [["Pd", "8c", 0.25, 0.25, 0.25], ["Zr", "4a", 0, 0, 0], ["In", "4b", 0.5, 0.5, 0.5]], "relaxed_in": "r²SCAN", "starting_structure": "a calculated one from the Materials Cloud three-dimensional crystals database, as copied in the data set Massive Atomic Diversity", "before_relaxation": {"space_group": "Fm-3m", "cell": {"a": 6.531}, "sites": [["Pd", "8c", 0.25, 0.25, 0.25], ["Zr", "4a", 0, 0, 0], ["In", "4b", 0.5, 0.5, 0.5]]}}, "values": {"volume_Å3_per_atom": 17.81, "density_g_per_cm3": 9.76, "formation_energy_eV_per_atom": -0.752, "cohesive_energy_eV_per_atom": 4.82, "band_gap_eV": 0.0, "magnetic_order": "none"}, "notes_on_the_results": {"notes": ["Relaxed Pd₂ZrIn: space group Fm-3m, 4 atoms in the primitive cell, 17.81 Å³ per atom, 9.76 g/cm³", "Neighbours: Pd has 4 In at 2.85 Å, 4 Zr at 2.85 Å and 6 Pd at 3.29 Å. Zr has 8 Pd at 2.85 Å and 6 In at 3.29 Å. In has 8 Pd at 2.85 Å and 6 Zr at 3.29 Å.", "Formation energy: −0.752 eV per atom, from fcc Pd (space group Fm-3m, ferromagnetic in r²SCAN, unlike the real metal; the moments lower it by about 10 meV per atom), ω-Zr (space group P6/mmm, lower in r²SCAN than its usual form) and tetragonal In (space group I4/mmm).", "Magnetism: no moments. No lower state came from starting with parallel or opposed spins.", "Band gap (r²SCAN): none, so it is a metal. The density of states at the Fermi level, averaged over about 0.1 eV, is 0.65 per eV per atom."]}, "run_times": {"this_calculation": ["r²SCAN single point, 8 runs: from 5 s (4 atoms, 432 k-points, light settings) to 14 s (8 atoms, 256 k-points, spin-polarised, light settings) on 4 vCPUs (AMD EPYC), summing to 64 s.", "r²SCAN relaxation, 2 runs (4 atoms, 4 steps): 7 s (8×8×8 k-mesh) and 15 s (14×14×14 k-mesh) on 4 vCPUs (AMD EPYC).", "r²SCAN single point with band energies (4 atoms, 9×9×9 k-mesh, bands at 108 k-points): 10 s on 4 vCPUs (AMD EPYC).", "Together these used 6.4 vCPU-minutes."]}}